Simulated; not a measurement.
{"formula": "MgZnCoF6", "space_group": "P-31c", "property": "phonon spectrum", "method": {"name": "harmonic phonons by finite displacements in r²SCAN+U", "program": "The DFT code for the forces and phonopy 4.13 for the interpolation, with our own scripts for the force constants and sums", "known_error": "In our tests of r²SCAN on magnetic insulators, mostly with a U, the highest optical frequency at Γ, without any longitudinal shift, was typically 1% from the measured one and at worst 35% (17 crystals), and the entropy, which lacks the spins' part, up to 22% too low (4)."}, "notes": ["The force constants are from frozen waves at 4 distinct wavevectors, on a superlattice that is at least 10 Å across.", "The LO–TO splitting is from Born charges and ε∞ found by perturbation theory with PBEsol+U, on the crystal as relaxed in PBEsol+U, with a U of 3.32 eV on Co, so the longitudinal modes and the highest frequency are less sure than the rest.", "The optical frequencies at Γ are without the shift of the longitudinal modes.", "The sums over the modes are given whether or not the crystal survives to each temperature, and leave out anharmonicity, thermal expansion and the spins' part.", "An instability between the calculated wavevectors could be missed, as could a weak one to a uniform strain.", "The Debye temperature is that of a Debye spectrum with the same mean frequency, and can lie far from the usual one, which rests on the sound waves.", "The dispersion's lines are in the reciprocal axes of the conventional cell, and run from Γ up to the wave that doubles the primitive cell. A point with * is interpolated, which is least sure for the lowest branches, and can make a real mode imaginary. At ζ = 0 the longitudinal modes have their shift for that direction.", "The remaining notes are on the crystal's structure and ground state.", "In our tests on five chlorides and bromides, the gap in r²SCAN with a U was up to 1.5 eV too narrow. We have tested no fluoride, whose gap may be several eV too narrow.", "r²SCAN+U can choose the wrong magnetic order, or give one to a crystal that really has none."], "caution": "The crystal's structure or ground state is in some doubt; see the notes after the results.", "structure": {"cell": {"a": 5.124, "c": 8.819}, "sites": [["Mg", "2b", 0, 0, 0], ["Zn", "2c", "1/3", "2/3", 0.25], ["Co", "2d", "2/3", "1/3", 0.25], ["F", "12i", -0.0023, 0.3256, 0.6274]], "relaxed_in": "r²SCAN+U (U = 2.3 eV on Co)", "starting_structure": "a calculated one from the Alexandria database"}, "values": {"has_imaginary_modes": false, "highest_frequency_cm-1": 535, "optical_frequencies_at_gamma_cm-1": [88, 111, 111, 117, 142, 144, 144, 176, 184, 184, 197, 197, 221, 221, 226, 226, 248, 248, 252, 252, 254, 260, 294, 294, 298, 311, 311, 312, 312, 314, 315, 327, 336, 336, 343, 343, 349, 373, 373, 388, 393, 395, 395, 402, 402, 412, 447, 447, 482, 491, 521], "highest_longitudinal_frequency_at_gamma_cm-1": 535, "frequencies_at_zone_boundary_cm-1": {"A": [68, 68, 68, 68, 94, 94, 104, 104, 167, 167, 167, 167, 212, 212, 212, 212, 236, 236, 236, 236, 240, 240, 271, 271, 271, 271, 278, 278, 318, 318, 319, 319, 319, 319, 336, 336, 336, 336, 337, 337, 374, 374, 374, 374, 404, 404, 433, 433, 433, 433, 485, 485, 528, 528], "M": [80, 95, 108, 110, 112, 121, 137, 140, 142, 145, 166, 176, 180, 180, 182, 189, 203, 216, 216, 217, 224, 242, 260, 270, 270, 277, 279, 284, 286, 292, 321, 327, 329, 343, 351, 352, 353, 361, 362, 364, 374, 381, 391, 397, 400, 412, 414, 432, 440, 451, 464, 470, 492, 513], "L": [97, 97, 106, 106, 109, 109, 142, 142, 146, 146, 164, 164, 177, 177, 189, 189, 208, 208, 214, 214, 232, 232, 267, 267, 275, 275, 281, 281, 305, 305, 321, 321, 326, 326, 349, 349, 362, 362, 367, 367, 370, 370, 385, 385, 411, 411, 418, 418, 460, 460, 478, 478, 486, 486]}, "dispersion_cm-1": {"(ζ, 0, 0)": {"ζ = 0": [0, 0, 0, 88, 111, 111, 117, 142, 144, 145, 177, 184, 184, 197, 200, 221, 226, 226, 238, 248, 248, 252, 252, 254, 260, 294, 294, 298, 311, 311, 312, 313, 314, 315, 327, 336, 342, 343, 349, 357, 373, 373, 388, 393, 395, 402, 402, 412, 447, 447, 482, 491, 521, 535], "ζ = 1/4*": [59, 68, 99, 101, 109, 111, 112, 125, 152, 157, 172, 174, 177, 192, 203, 206, 210, 217, 219, 234, 242, 244, 256, 261, 277, 281, 282, 290, 294, 300, 303, 316, 330, 335, 343, 350, 351, 351, 358, 365, 373, 380, 380, 389, 395, 406, 424, 427, 432, 451, 478, 483, 496, 527], "ζ = 1/2": [80, 95, 108, 110, 112, 121, 137, 140, 142, 145, 166, 176, 180, 180, 182, 189, 203, 216, 216, 217, 224, 242, 260, 270, 270, 277, 279, 284, 286, 292, 321, 327, 329, 343, 351, 352, 353, 361, 362, 364, 374, 381, 391, 397, 400, 412, 414, 432, 440, 451, 464, 470, 492, 513]}, "(ζ, ζ, 0)": {"ζ = 0": [0, 0, 0, 88, 111, 111, 117, 142, 144, 145, 177, 184, 184, 197, 200, 221, 226, 226, 238, 248, 248, 252, 252, 254, 260, 294, 294, 298, 311, 311, 312, 313, 314, 315, 327, 336, 342, 343, 349, 357, 373, 373, 388, 393, 395, 402, 402, 412, 447, 447, 482, 491, 521, 535], "ζ = 1/3*": [97, 98, 98, 100, 113, 113, 136, 136, 157, 157, 161, 168, 183, 183, 187, 188, 188, 203, 203, 226, 226, 240, 248, 263, 276, 279, 285, 291, 291, 323, 323, 331, 331, 335, 335, 344, 348, 364, 364, 375, 378, 378, 392, 395, 395, 398, 420, 420, 459, 459, 463, 487, 487, 492], "ζ = 1/2": [80, 95, 108, 110, 112, 121, 137, 140, 142, 145, 166, 176, 180, 180, 182, 189, 203, 216, 216, 217, 224, 242, 260, 270, 270, 277, 279, 284, 286, 292, 321, 327, 329, 343, 351, 352, 353, 361, 362, 364, 374, 381, 391, 397, 400, 412, 414, 432, 440, 451, 464, 470, 492, 513]}, "(0, 0, ζ)": {"ζ = 0": [0, 0, 0, 88, 111, 111, 117, 142, 144, 144, 184, 184, 197, 197, 221, 221, 222, 226, 226, 248, 248, 252, 252, 254, 260, 294, 294, 298, 311, 311, 312, 312, 314, 315, 327, 336, 336, 343, 343, 349, 373, 373, 393, 395, 395, 402, 402, 412, 447, 447, 482, 491, 521, 528], "ζ = 1/4*": [35, 35, 50, 93, 97, 97, 113, 128, 153, 153, 179, 179, 203, 203, 218, 218, 228, 228, 228, 244, 244, 253, 259, 259, 263, 286, 286, 291, 311, 311, 315, 318, 320, 320, 330, 335, 335, 340, 340, 345, 373, 373, 382, 382, 396, 410, 417, 417, 443, 443, 483, 489, 524, 528], "ζ = 1/2": [68, 68, 68, 68, 94, 94, 104, 104, 167, 167, 167, 167, 212, 212, 212, 212, 236, 236, 236, 236, 240, 240, 271, 271, 271, 271, 278, 278, 318, 318, 319, 319, 319, 319, 336, 336, 336, 336, 337, 337, 374, 374, 374, 374, 404, 404, 433, 433, 433, 433, 485, 485, 528, 528]}}, "density_of_states": {"bin_width_cm-1": 40, "percent_of_modes": [0, 1, 10, 7, 10, 10, 9, 10, 13, 12, 7, 6, 4, 1]}, "mean_frequency_cm-1": 283, "mean_frequency_by_element_cm-1": {"Mg": 322, "Zn": 191, "Co": 221, "F": 302}, "debye_temperature_of_the_mean_frequency_K": 543, "widest_gap_cm-1": 0, "zero_point_energy_meV_per_atom": 52.6, "vibrational_free_energy_meV_per_atom": {"50 K": 52, "100 K": 51, "200 K": 41, "298 K": 22, "600 K": -74, "1000 K": -258}, "vibrational_entropy_J_per_K_mol_atoms": {"50 K": 1.1, "100 K": 4.9, "200 K": 14.2, "298 K": 22.0, "600 K": 37.9, "1000 K": 50.3}, "isochoric_heat_capacity_J_per_K_mol_atoms": {"50 K": 2.8, "100 K": 9.0, "200 K": 17.6, "298 K": 21.1, "600 K": 23.9, "1000 K": 24.5}, "isochoric_specific_heat_at_298_K_J_per_g_K": 0.721, "mean_on_site_force_constant_N_per_m": {"Mg": 163, "Zn": 184, "Co": 219, "F": 116}, "rms_displacement_along_one_axis_at_298_K_Å": {"Mg": 0.079, "Zn": 0.084, "Co": 0.082, "F": 0.095}, "rms_displacement_along_one_axis_at_0_K_Å": {"Mg": 0.05, "Zn": 0.042, "Co": 0.042, "F": 0.06}, "rms_displacement_by_axis_at_298_K_Å": {"Mg": {"c": 0.078, "perpendicular to c": 0.08}, "Zn": {"c": 0.097, "perpendicular to c": 0.077}, "Co": {"c": 0.096, "perpendicular to c": 0.074}, "F": {"c": 0.098, "perpendicular to c": 0.093}}}, "ground_state": {"method": "r²SCAN+U", "program": "dft", "energy_above_hull_meV_per_atom": 34, "magnetic_order": "ferromagnetic", "kind_of_order_is_decided_in_this_method": false}, "notes_on_the_results": {"notes": ["The zone's boundary is listed only where a wave doubles the cell. The softest mode there has 43% of its kinetic energy on F, 27% on Zn and 23% on Co, and moves the atoms mostly perpendicular to c.", "The spectrum has no gap wider than 6 cm⁻¹.", "The forces are those of its calculated ferromagnetic order at 0 K.", "The remaining notes are on the crystal's structure and ground state.", "The magnetic order is undecided, since the lowest states are too close to rank with confidence."]}, "run_times": {"this_property": ["r²SCAN+U single point (18 atoms, 96 k-points, spin-polarised): 25 s on 4 vCPUs (AMD EPYC).", "r²SCAN+U single point, 47 runs (spin-polarised): from 14 s (18 atoms, 96 k-points) to 73 s (36 atoms, 48 k-points) on 16 vCPUs, summing to 36 min.", "PBEsol+U single point, 5 runs (18 atoms, spin-polarised): from 8 s (48 k-points) to 29 s (320 k-points) on 4 vCPUs (AMD EPYC), summing to 63 s.", "PBEsol+U search for the lowest filling of the orbitals, 2 runs (18 atoms, 18 k-points, spin-polarised, light settings): 7 to 55 s each on 4 vCPUs (AMD EPYC).", "PBEsol+U relaxation (18 atoms, 48 k-points, spin-polarised, 5 steps): 16 s on 4 vCPUs (AMD EPYC).", "PBEsol+U single point with band energies, 2 runs (18 atoms, 320 k-points, spin-polarised): 12 s (bands at 9 k-points) and 15 s (bands at 51 k-points) on 16 vCPUs (AMD EPYC).", "PBEsol+U DFPT permittivity and Born charges with their ground state (18 atoms, 48 k-points, further k-points of its own for the field's response, spin-polarised): 51 s on 16 vCPUs (AMD EPYC).", "phonopy, phonon spectrum and thermal properties from given force constants (18 atoms): 6 s on 4 vCPUs (AMD EPYC).", "phonopy, phonon density of states from given force constants (18 atoms): 3 s on 4 vCPUs (AMD EPYC).", "phonopy, phonon dispersion from given force constants (18 atoms): 2 s on 4 vCPUs (AMD EPYC).", "Together these used 10 vCPU-hours."]}}